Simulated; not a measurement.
{"formula": "MgCN2", "space_group": "P6_3/mmc", "property": "point defect", "of": {"defect": "Sc on Mg's site"}, "method": {"name": "HSE06 supercell at one k-point, with the atoms held where r²SCAN left them after a search in PBEsol, and corrected for its size", "program": "VASP 6.6.1, with our DFT code for the band gap and the permittivities, and pydefect 0.10.1 for the correction"}, "notes": ["Charges from +1 to −1 were calculated, in a supercell of 72 atoms whose images lie 9.8 Å apart. There, at one mean-value k-point, away from Γ, VASP relaxed eleven defect structures with PBEsol, and then, with r²SCAN, the best at each charge that the defect held. A relaxation stops, often at its first step in the second functional, once it is predicted to gain under 4 meV more in the first or 8 meV in the second, and that gain is counted. One that runs out of steps may have up to 50 meV left. The size correction (after Kumagai and Oba) uses a static permittivity of 6.0 to 12.1 by axis.", "Where Sc has a partly filled d or f shell, its levels are less sure, since its structures and spins come from semilocal functionals, and a hybrid too can misplace such a shell.", "Only the nearest neighbours are listed, so longer bonds may be left out.", "The remaining notes are on the crystal's structure and ground state.", "The gap in r²SCAN is typically 20 to 30% too narrow, by our tests."], "caution": "Some of these results are doubtful; see the notes after them.", "values": {"host_band_gap_eV": 4.97, "stable_charges": [1, -1], "further_charges_may_be_stable": true, "transition_levels": [{"charges": "+1/-1", "above_valence_band_eV": 3.88, "below_conduction_band_eV": 1.09}]}, "structure": {"cell": {"a": 3.263, "c": 9.421}, "sites": [["Mg", "2a", 0, 0, 0], ["C", "2c", "1/3", "2/3", 0.25], ["N", "4f", "1/3", "2/3", 0.1202]], "relaxed_in": "r²SCAN", "starting_structure": "a calculated one from the Alexandria database"}, "ground_state": {"method": "r²SCAN", "program": "our DFT code", "energy_above_hull_meV_per_atom": 0, "magnetic_order": "none"}, "notes_on_the_results": {"notes": ["VASP then ran HSE06 on three of the defect's structures and on the perfect cell, with the atoms held. Those are the states that were stable in r²SCAN or might become so, with any other spin that lay lowest in PBEsol but that neither of the two could hold, and the hybrid hasn't tested any other charge. The valence-band top is the perfect cell's highest level, moved by r²SCAN's step from its k-point to the true top, and the gap of 5.0 eV is HSE06's by our DFT code.", "As the Fermi level rises through the gap, the defect's charge goes from +1 to −1. (+1/−1) lies 3.88 eV above the valence-band top and 1.09 eV below the conduction-band bottom. It takes more than one electron at once, but there the charge 0 lies 0.04 eV higher, so near that a negative U isn't shown.", "Counting from the valence-band top, the study from r²SCAN's energies, in the same gap, has (+1/−1) at 3.78 eV.", "At a charge of +1, it has 6 N at 2.20 Å, where Mg had 6 N at 2.20 Å. At a charge of −1, it has 6 N at 2.13 to 2.44 Å and 2 C at 2.44 Å, where Mg had 6 N at 2.20 Å, and lies 0.4 Å off the site.", "HSE06 often makes so wide a gap too narrow, by a few tenths of an eV or, in the widest, by over 2 eV, so levels may lie further from one edge or both than is given, and one just inside the true gap may be missed.", "Another form of this crystal is 1 meV per atom lower, so this one may be unstable to a distortion that this supercell can't hold."], "on_the_method": {"known_error": "Twenty donors' levels were 0.13 eV from measured ones on average, but the eight deeper than 0.1 eV were 0.3 off and the worst 1.2."}}, "run_times": {"this_property": ["Our DFT code, r²SCAN single point (8 atoms, 147 k-points): 5 s on 4 vCPUs (AMD EPYC).", "Our DFT code, HSE06 single point (8 atoms, 72 k-points): 5 s on 16 vCPUs (Intel Xeon).", "Our DFT code, r²SCAN single point with band energies (8 atoms, 243 k-points, bands at 4 k-points): 3 s on 4 vCPUs (AMD EPYC).", "Our DFT code, r²SCAN DFPT Γ-point phonons, permittivity and Born charges with their ground state (8 atoms, 147 k-points, further k-points of its own for the field's response): 25 s on 4 vCPUs (AMD EPYC).", "pydefect, finite-size charge corrections, 12 runs: 2 to 5 s each on 4 vCPUs (AMD EPYC), summing to 36 s.", "Its runs, timed or not, include those on the perfect crystal, and the semilocal search for the defect's structures."]}}